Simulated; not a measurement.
{"material": "amorphous SiO₂/largely crystalline HfO₂ with an oxide layer of Ba, at 10.9×10¹⁴ cations/cm²", "family": "thinner and thicker dipole layers between amorphous silica and largely crystalline hafnia", "design": {"dopant": "Ba", "codopant": null, "share": 50, "cations": 12}, "added_cations_1e14_per_cm2": {"Ba": 10.88}, "method": "Learned potentials made this structure. NEP89 quenched the two films, and PET-MAD relaxed them, and then, with every mass set to 25 u, melted the middle of the stack at 5000 K, held it at 3200 K for 4.5 ps, cooled it to 1400 K in 9 ps and then to 100 K, and relaxed it. r²SCAN at 500 eV (PAW, Γ point, dipole correction) then relaxed it for up to 12 steps, towards 0.12 eV/Å. Atoms tagged 0 stayed where the potentials put them, and those tagged 2 moved as one body. The undoped stacks' and crystalline oxides' values were calculated beforehand in the DFT code, with the same PAW files. A threshold shift is the vacuum step of a blank, which is the same stack with a layer of HfO₂, less this stack's. The blank's layer has as many cations as this one. What HSE06 adds to the blank is taken from a blank with eight. No cell was tested for whether bonds still join the silica to the hafnia.", "check_against_measurements": "At this dose the method failed its check. With La, Al and Y, mean shifts from the blank were 0.37 V off, where predicting no shift gives 0.29, though the three came out in the measured order. From the stack with no layer, which wasn't the check's zero, they were 0.20 V off. The measured values were interpolated or scaled from other doses, and the other elements and quantities are unchecked at this one. No measured shift was compared for Ba.", "limits": "There is no silicon channel, gate metal or fixed charge, and the layer was put at the interface by hand. The potentials have no explicit long-range electrostatics. PET-MAD's energies favour large dipoles more than r²SCAN's do, so it probably exaggerates differences between layers. The slab's free faces can set its gap. The melt's height is fixed by an assumed volume for each oxide, which the added thickness mostly repeats.", "note": "This is one small glass. Its step scatters from glass to glass by 0.6 to 1.2 V, depending on the layer, so only the mean of many is a prediction. A state's shares are as the DFT code divides it among the atoms, and another division would give other shares.", "zero_of_the_shifts": "The blank only adds HfO₂ to HfO₂, which should shift nothing, yet its vacuum step lies 0.41 ± 0.05 V from that of the stack with no layer, for an unknown cause. So the zero of these shifts is unsure by about that much, and those from the blank were mostly more negative than the measured ones.", "threshold_shift_of_all_cells_V": {"mean": -1.905, "standard_error": 0.092, "cells": 128, "mean_from_the_stack_with_no_layer": -1.495}, "r2SCAN": {"vacuum_step_hafnia_less_silica_eV": 0.025, "slab_gap_eV": 3.967, "highest_filled_state_shares": {"Si": 0.0, "O": 0.89, "Hf": 0.01, "Ba": 0.09}, "lowest_empty_state_shares": {"Si": 0.17, "O": 0.66, "Hf": 0.01, "Ba": 0.16}, "threshold_shift_V": -2.17, "largest_force_left_eV_per_angstrom": 0.101, "dopants": {"Ba": {"effective_coordination_number": 5.21, "oxygen_bond_angstrom": 2.672, "share_of_its_oxygens_on_Si": 0.56, "share_of_its_oxygens_on_Hf": 0.47}}, "Si_O_Si_bridges": 41, "oxygens_on_one_Si": 14, "O_O_bonds": 0}, "structure_from_the_learned_potentials": {"cell_angstrom": [10.5, 10.5, 31.0], "elements": "Si O O Si O O Si O O O O O O O O O O O Si Si O Si O O O O Si Si O O Si O O Si Si O Si O Si Si O O O O Si Si O O O O O O O Si Si O O O Si Si Si O O Si O O O Si O O O Si O Hf Hf O Hf O O O Hf O O Hf O O O O O O Hf Hf Hf O O O O Hf O Hf Hf O O Hf Hf O O Hf O Hf Hf O Hf O Hf O Hf O O O O O Hf O O Hf O O O Hf O O O O O O O O O O O Hf O Hf Ba Ba Ba O Ba Ba O O Ba Ba O O O O O Ba Ba O Ba O O Ba Ba O", "tags": "110110010111001001101111011001000100010100000111100100100011011010001010111222122112212221121211222211121221122221121111221122121121211221221112111111111111111111111111", "positions_angstrom": [[4.426, 4.485, 15.632], [3.582, 6.732, 9.73], [6.627, 9.704, 5.374], [9.421, 2.174, 11.68], [6.604, 5.87, 12.217], [6.718, 4.893, 7.567], [4.509, 2.993, 8.28], [5.858, 2.969, 9.18], [7.6, 8.615, 7.665], [9.468, 3.673, 12.372], [2.943, 5.054, 16.097], [7.148, 9.873, 10.247], [5.556, 5.339, 5.23], [1.045, 4.351, 5.891], [3.876, 9.515, 9.738], [8.348, 3.036, 8.231], [1.243, 9.675, 5.504], [7.618, 4.674, 10.112], [10.322, 5.032, 11.824], [0.204, 8.68, 6.281], [3.466, 7.936, 11.957], [7.35, 10.346, 11.868], [0.11, 1.299, 12.378], [1.514, 8.163, 10.147], [4.457, 6.346, 7.35], [9.15, 6.17, 11.586], [3.144, 8.189, 10.42], [7.862, 9.688, 6.45], [9.864, 2.401, 6.194], [0.614, 4.625, 10.442], [4.021, 10.445, 8.39], [7.293, 3.114, 5.782], [2.915, 6.08, 5.257], [0.741, 3.127, 9.813], [3.371, 5.82, 8.412], [4.822, 3.277, 6.701], [7.117, 3.914, 8.811], [8.009, 1.447, 11.81], [1.555, 5.878, 6.146], [7.592, 6.048, 10.988], [3.652, 4.265, 8.83], [3.831, 10.454, 5.27], [1.917, 5.953, 7.728], [3.85, 1.557, 8.48], [6.113, 4.17, 6.229], [1.393, 0.87, 11.381], [7.248, 7.244, 9.942], [5.608, 9.176, 16.546], [2.341, 0.07, 12.335], [1.891, 1.73, 6.123], [5.171, 9.845, 7.408], [1.872, 2.308, 10.69], [8.015, 0.734, 6.939], [0.844, 2.901, 6.627], [4.148, 9.139, 17.276], [9.223, 9.119, 5.772], [2.683, 10.059, 7.554], [0.941, 3.118, 8.241], [0.38, 9.108, 9.464], [7.814, 8.655, 9.363], [2.395, 0.167, 6.068], [0.821, 5.562, 12.929], [6.007, 0.226, 12.664], [8.362, 2.306, 6.76], [0.743, 0.051, 10.102], [4.749, 7.971, 5.351], [0.517, 7.113, 5.889], [4.431, 6.442, 5.736], [9.383, 8.664, 9.878], [0.293, 8.938, 7.888], [9.842, 2.384, 10.148], [5.069, 9.499, 5.809], [2.455, 9.207, 20.039], [6.118, 2.332, 21.62], [9.206, 0.456, 20.157], [3.634, 9.158, 23.95], [4.752, 7.41, 24.239], [6.117, 0.407, 25.712], [10.383, 9.181, 19.937], [3.633, 5.664, 23.951], [4.75, 0.409, 24.237], [0.592, 2.218, 16.595], [10.349, 2.236, 20.058], [7.415, 9.153, 25.34], [3.634, 2.161, 23.949], [10.201, 7.51, 22.043], [8.885, 5.656, 23.951], [6.161, 2.153, 23.753], [8.559, 0.403, 25.762], [2.007, 6.165, 19.634], [8.995, 7.617, 20.174], [2.167, 9.157, 25.344], [9.19, 2.675, 16.814], [3.31, 3.911, 25.763], [2.092, 3.977, 21.385], [4.918, 3.9, 22.17], [8.559, 3.902, 25.761], [4.749, 3.912, 24.237], [8.564, 7.405, 25.768], [7.412, 2.152, 25.338], [3.763, 0.316, 20.398], [8.412, 7.55, 18.318], [9.294, 4.116, 15.478], [2.164, 2.159, 25.339], [3.528, 7.433, 20.211], [0.868, 3.91, 25.713], [8.886, 9.153, 23.95], [1.151, 9.158, 21.647], [7.248, 4.181, 21.191], [10.003, 7.405, 24.242], [9.999, 3.904, 24.238], [0.915, 9.148, 23.76], [7.414, 5.654, 25.34], [7.814, 1.803, 20.706], [6.27, 8.946, 21.654], [3.316, 7.412, 25.77], [1.254, 2.159, 21.572], [7.299, 7.1, 21.203], [7.899, 9.491, 20.67], [2.419, 0.384, 21.991], [6.163, 9.151, 23.756], [6.122, 7.405, 25.713], [1.013, 5.693, 21.486], [9.836, 5.657, 20.158], [6.118, 3.908, 25.711], [2.164, 5.66, 25.343], [10.297, 0.388, 22.018], [0.911, 2.153, 23.755], [4.984, 2.015, 20.046], [9.001, 3.768, 20.318], [6.162, 5.655, 23.755], [3.915, 7.731, 18.116], [0.912, 5.653, 23.757], [10.15, 3.877, 22.109], [8.388, 3.636, 18.391], [3.31, 0.411, 25.762], [8.884, 2.152, 23.947], [5.017, 9.07, 20.183], [0.873, 7.404, 25.718], [0.868, 0.409, 25.712], [5.282, 0.386, 22.054], [5.925, 5.62, 21.637], [4.87, 5.819, 19.957], [10.0, 0.404, 24.238], [8.28, 9.418, 16.339], [6.173, 1.457, 17.869], [3.211, 3.885, 18.957], [3.991, 0.015, 18.199], [4.162, 9.539, 13.831], [0.162, 8.484, 12.946], [2.24, 7.368, 21.85], [9.039, 0.648, 18.176], [6.642, 2.58, 13.909], [1.332, 0.238, 17.87], [9.977, 7.856, 15.252], [2.888, 9.165, 16.211], [5.571, 5.622, 15.286], [4.894, 7.394, 22.128], [7.847, 1.587, 15.815], [6.238, 6.282, 17.801], [1.335, 3.424, 14.574], [4.177, 3.63, 14.226], [1.418, 6.962, 16.966], [5.03, 3.557, 16.844], [8.326, 9.368, 12.664], [4.074, 5.448, 12.286], [8.239, 6.089, 14.486], [2.324, 1.642, 19.823]]}, "structure_after_r2SCAN": {"cell_angstrom": [10.5, 10.5, 31.0], "elements": "Si O O Si O O Si O O O O O O O O O O O Si Si O Si O O O O Si Si O O Si O O Si Si O Si O Si Si O O O O Si Si O O O O O O O Si Si O O O Si Si Si O O Si O O O Si O O O Si O Hf Hf O Hf O O O Hf O O Hf O O O O O O Hf Hf Hf O O O O Hf O Hf Hf O O Hf Hf O O Hf O Hf Hf O Hf O Hf O Hf O O O O O Hf O O Hf O O O Hf O O O O O O O O O O O Hf O Hf Ba Ba Ba O Ba Ba O O Ba Ba O O O O O Ba Ba O Ba O O Ba Ba O", "tags": "110110010111001001101111011001000100010100000111100100100011011010001010111222122112212221121211222211121221122221121111221122121121211221221112111111111111111111111111", "positions_angstrom": [[3.799, 4.221, 15.386], [3.524, 6.75, 9.72], [6.627, 9.704, 5.374], [9.254, 2.202, 11.574], [6.391, 5.835, 12.138], [6.718, 4.893, 7.567], [4.509, 2.993, 8.28], [5.863, 2.959, 9.167], [7.6, 8.615, 7.665], [9.364, 3.692, 12.254], [2.314, 4.813, 15.787], [7.081, 9.925, 10.102], [5.556, 5.339, 5.23], [1.045, 4.351, 5.891], [3.857, 9.514, 9.723], [8.348, 3.036, 8.231], [1.243, 9.675, 5.504], [7.596, 4.696, 10.099], [10.176, 5.087, 11.78], [0.204, 8.68, 6.281], [3.437, 7.976, 11.944], [7.139, 10.427, 11.717], [-0.104, 1.273, 12.281], [1.47, 8.212, 10.167], [4.457, 6.346, 7.35], [8.986, 6.216, 11.618], [3.103, 8.211, 10.416], [7.862, 9.688, 6.45], [9.864, 2.401, 6.194], [0.44, 4.701, 10.362], [4.021, 10.445, 8.39], [7.293, 3.114, 5.782], [2.915, 6.08, 5.257], [0.63, 3.188, 9.794], [3.371, 5.82, 8.412], [4.822, 3.277, 6.701], [7.117, 3.914, 8.811], [7.833, 1.507, 11.655], [1.555, 5.878, 6.146], [7.449, 6.062, 10.98], [3.652, 4.265, 8.83], [3.831, 10.454, 5.27], [1.917, 5.953, 7.728], [3.85, 1.557, 8.48], [6.113, 4.17, 6.229], [1.214, 0.905, 11.303], [7.159, 7.269, 9.934], [4.822, 9.012, 16.223], [2.124, 0.066, 12.242], [1.891, 1.73, 6.123], [5.171, 9.845, 7.408], [1.728, 2.374, 10.714], [8.015, 0.734, 6.939], [0.844, 2.901, 6.627], [3.31, 9.011, 16.855], [9.223, 9.119, 5.772], [2.683, 10.059, 7.554], [0.941, 3.118, 8.241], [0.328, 9.118, 9.461], [7.768, 8.655, 9.348], [2.395, 0.167, 6.068], [0.717, 5.565, 12.868], [5.722, 0.342, 12.32], [8.362, 2.306, 6.76], [0.639, 0.112, 9.983], [4.749, 7.971, 5.351], [0.517, 7.113, 5.889], [4.431, 6.442, 5.736], [9.334, 8.658, 9.877], [0.293, 8.938, 7.888], [9.751, 2.395, 10.067], [5.069, 9.499, 5.809], [1.536, 9.057, 19.601], [5.188, 2.198, 21.159], [8.296, 0.324, 19.724], [2.686, 9.022, 23.484], [3.803, 7.273, 23.772], [5.168, 0.27, 25.245], [9.468, 9.052, 19.479], [2.684, 5.527, 23.484], [3.801, 0.272, 23.77], [-0.148, 2.045, 16.295], [9.414, 2.101, 19.631], [6.466, 9.016, 24.873], [2.686, 2.024, 23.482], [9.254, 7.377, 21.571], [7.936, 5.519, 23.484], [5.212, 2.016, 23.286], [7.611, 0.266, 25.295], [1.096, 6.021, 19.205], [8.08, 7.485, 19.699], [1.218, 9.02, 24.877], [8.429, 2.469, 16.44], [2.362, 3.774, 25.296], [1.153, 3.83, 20.95], [3.988, 3.76, 21.699], [7.61, 3.765, 25.294], [3.8, 3.775, 23.77], [7.615, 7.268, 25.301], [6.463, 2.015, 24.871], [2.839, 0.175, 19.962], [7.548, 7.402, 17.821], [8.542, 3.851, 15.027], [1.215, 2.022, 24.872], [2.605, 7.287, 19.812], [-0.081, 3.773, 25.246], [7.937, 9.016, 23.484], [0.219, 9.014, 21.2], [6.305, 4.031, 20.699], [9.055, 7.268, 23.776], [9.051, 3.767, 23.771], [-0.034, 9.011, 23.293], [6.466, 5.517, 24.873], [6.847, 1.661, 20.152], [5.347, 8.805, 21.188], [2.367, 7.275, 25.303], [0.325, 2.012, 21.124], [6.344, 6.952, 20.648], [6.984, 9.353, 20.214], [1.492, 0.235, 21.558], [5.214, 9.014, 23.289], [5.174, 7.268, 25.246], [0.071, 5.548, 21.036], [8.906, 5.526, 19.708], [5.169, 3.771, 25.244], [1.215, 5.523, 24.876], [9.352, 0.253, 21.561], [-0.038, 2.016, 23.288], [4.036, 1.876, 19.607], [8.082, 3.637, 19.868], [5.213, 5.518, 23.288], [3.014, 7.618, 17.692], [-0.037, 5.516, 23.29], [9.205, 3.758, 21.647], [7.599, 3.534, 17.91], [2.361, 0.274, 25.295], [7.935, 2.015, 23.48], [4.101, 8.93, 19.725], [-0.076, 7.267, 25.252], [-0.08, 0.272, 25.246], [4.356, 0.243, 21.588], [5.0, 5.474, 21.179], [3.918, 5.673, 19.523], [9.051, 0.267, 23.771], [7.519, 9.336, 15.882], [5.392, 1.303, 17.532], [2.325, 3.7, 18.557], [3.109, -0.114, 17.751], [3.943, 9.745, 13.698], [-0.096, 8.549, 12.96], [1.301, 7.229, 21.423], [8.206, 0.52, 17.721], [6.205, 2.705, 13.516], [0.445, -0.069, 17.436], [9.426, 7.808, 15.063], [2.142, 9.03, 15.697], [4.859, 5.392, 14.866], [3.963, 7.257, 21.66], [7.051, 1.438, 15.414], [5.312, 6.226, 17.445], [0.83, 3.16, 14.34], [3.6, 3.231, 14.081], [0.754, 6.728, 16.57], [4.417, 3.519, 16.714], [8.032, 9.454, 12.61], [3.708, 5.49, 12.422], [7.677, 6.034, 14.503], [1.372, 1.459, 19.379]]}, "run_times": ["melt and quench of 2 cells with the learned potential PET-MAD, 64 runs (168 atoms): 2,013 to 5,289 s each on 4 vCPUs (AMD EPYC, Intel Xeon).", "r²SCAN relaxation, 127 runs (168 atoms): 137 to 1,746 s each on 16 vCPUs (AMD EPYC, Intel Xeon).", "HSE06 single point, 4 runs (168 atoms): 495 to 1,125 s each on 16 vCPUs (AMD EPYC, Intel Xeon).", "r²SCAN relaxation (168 atoms): 643 s on 16 vCPUs (AMD EPYC)."]}